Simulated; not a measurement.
{"formula": "Ca5Zn2Al", "space_group": "I4/mcm", "property": "electron–phonon coupling and superconductivity", "method": {"name": "An attempt at harmonic phonons and their coupling to the electrons by linear response in r²SCAN, without spin–orbit coupling, and then at the isotropic Eliashberg equations, with an assumed μ* of 0.13, the conventional value (arXiv:cond-mat/9604124), which we take at the phonons' root mean square energy", "program": "dft", "known_error": "In our tests on 39 superconductors it gave 0.3 to 5.5 times the measured transition temperature, and typically 1.3 times, on 20 its λ was typically 1.5 times the value inferred from experiment, and a few metals that hardly superconduct, or don't, got transitions of up to 12 K."}, "notes": ["The DFT code relaxed the crystal again in r²SCAN, where its volume is the same. Linear response gave its harmonic phonons and their coupling to the electrons, on a mesh that stands for a supercell 11 Å wide. The electrons' smearing of 0.4 eV, with which the phonons were calculated, can hide a weak charge-density wave. For the sums over the Fermi surface, the phonons and their coupling were interpolated onto a much denser mesh."], "caution": "Some of these results are doubtful; see the notes after them.", "values": {"electron_phonon_coupling_lambda": null, "superconducting_temperature_K": null}, "structure": {"cell": {"a": 7.914, "c": 15.237}, "sites": [["Ca", "4c", 0, 0, 0], ["Ca", "16l", 0.1763, 0.6763, 0.1459], ["Zn", "8h", 0.3896, 0.8896, 0], ["Al", "4a", 0, 0, 0.25]], "relaxed_in": "r²SCAN", "starting_structure": "a calculated one from the Alexandria database"}, "ground_state": {"method": "r²SCAN", "program": "dft", "energy_above_hull_meV_per_atom": 0, "magnetic_order": "ferrimagnetic"}, "notes_on_the_results": {"notes": ["No value is given. The ground state has moments, which a run in PBEsol didn't keep, and this calculation is of the crystal without them.", "Its Fermi surface has features that are too fine for the mesh. There were 2 runs, in which the phonons' mesh, the k-points and the Fermi surface's mesh stood for supercells of the following widths. At 11, 34 and 90 Å, the Fermi surface wasn't well resolved, and λ was 0.51. At 11, 34 and 134 Å, the same happened. No larger mesh was tried, by our limits on a calculation's memory and time. The run's numbers follow all the same. They may be far off.", "Coupling: λ = 0.51, with 0.91 states per eV per atom at r²SCAN's Fermi level. The density of states is averaged over much less than 0.1 eV, and a mean over that range differs from it. The phonons that couple have a logarithmic mean of 10.9 meV and a root mean square of 13.8 meV, so λ⟨ω²⟩ = 97 meV². That product goes inversely as the mass of the atoms that move, so it weighs light atoms most, and compares the strength of scattering only between crystals of like masses. The highest phonon is 24.7 meV.", "Phonons under 11.1 meV give half of λ. By wavevector, the 46% of the zone that couples most strongly gives half. The three lowest of the 48 branches give 21%. By the atoms that move, Ca gives 0.28, Zn gives 0.18 and Al gives 0.05.", "Transition: the isotropic Eliashberg equations give 0.89 K with an assumed repulsion of μ* = 0.13 at the phonons' root mean square energy, 1.5 K with 0.10 and 0.47 K with 0.16. McMillan's formula gives 1.0 K, and Allen and Dynes's 1.1 K.", "The anisotropic equations, which let the gap vary over the Fermi surface as it can in a clean crystal, and follow the density of states away from the Fermi level, give 1.1 K. At a quarter of that temperature, the middle 90% of the states at the Fermi level have gaps of 0.14 to 0.18 meV, a spread of 30% of their mean.", "The coupling makes the electrons 1 + λ = 1.51 times as heavy, and with that their heat capacity over the temperature is γ = 25.91 mJ/(mol K²) per formula unit. The bands alone give a plasma energy of E = 3.0 eV and a Fermi speed of v = 0.34 × 10⁶ m/s, in the mean over directions. Without defects, the London penetration depth is then ħc√(1 + λ)/E = 80 nm. Mitrović's fit gives a superconducting gap of Δ = 0.136 meV for the isotropic transition, and so a coherence length of ħv/(πΔ(1 + λ)) = 346 nm.", "With an eighth of the points on the mesh for the Fermi surface, λ comes out within 1%, and the transition within 0.1 K. The density of states on the mesh for the Fermi surface is 10% above the converged one, so λ is probably about as much too high. The figure that is given for the states at the Fermi level is the converged one, and not the mesh's. These numbers are from the run at 11, 34 and 134 Å. At q = (0.5, 0, 0.5) in the reciprocal axes of the cell that is given, where a distortion would double the primitive cell, the phonons are merely interpolated, so an instability there could be missed.", "The remaining notes are on the crystal's structure and ground state.", "DFT often gives a metal weak moments that the real one lacks, so this one's may not be real."]}, "run_times": {"this_property": ["r²SCAN single point, 2 runs (16 atoms): 9 s (3×3×3 k-mesh) and 27 s (200 k-points) on 4 vCPUs (Intel Xeon).", "r²SCAN relaxation (16 atoms, 75 k-points, 2 steps): 5 s on 16 vCPUs (Intel Xeon).", "r²SCAN DFPT electron–phonon coupling with its ground state, Boltzmann resistivity and Eliashberg equations, 2 runs (16 atoms, 108 k-points, 4-point q-mesh): 95 min (2,048-point fine k- and q-mesh) and 1.7 h (6,912-point fine k- and q-mesh) on 60 vCPUs (Intel Xeon).", "Together these used 196 vCPU-hours."]}}